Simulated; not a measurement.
{"formula": "FeInNpO6", "space_group": "P4_2nm", "property": "band gap", "method": {"name": "HSE06, without phonons or spin–orbit coupling", "program": "dft", "known_error": "We have no test on such magnets, and in our tests on four magnetic dioxides of actinides HSE06 missed the measured gap by 0.3 eV on average."}, "notes": ["Excitations within a partly filled d shell can absorb light far below this gap.", "Spin–orbit coupling, which is left out, splits a partly filled f shell, and may change this gap markedly.", "The remaining notes are on the crystal's structure and ground state.", "A partly filled 5f shell has several states in r²SCAN, and a calculation can end in one that is up to 0.1 eV per atom above the lowest, with another gap and another ranking of the magnetic orders.", "The ground state's moments on neptunium are the spins alone, without the orbital moments that spin–orbit coupling brings. The real moments on neptunium, and their order, may be quite different, or they may vanish.", "r²SCAN puts the filled 5f levels of neptunium too high and the empty ones too low, so the real gap may be much wider than r²SCAN's, as it was by 1.5 to 2 eV in our tests of three dioxides.", "r²SCAN+U can choose the wrong magnetic order, or give one to a crystal that really has none."], "values": {"band_gap_eV": 2.88, "gap_type": "direct", "valence_top_at": "Γ", "conduction_bottom_at": "Γ", "least_direct_gap_eV": 2.88, "band_gap_with_spin_orbit_eV": null, "sizes_of_the_largest_moments_within_atomic_spheres_μB": {"Fe": 4.06, "Np": 1.13}}, "structure": {"cell": {"a": 4.839, "c": 9.62}, "sites": [["Fe", "2a", 0, 0, 0], ["In", "2a", 0, 0, 0.3321], ["Np", "2a", 0, 0, 0.6654], ["O", "4c", 0.1871, 0.1871, 0.8349], ["O", "4c", 0.1971, 0.1971, 0.1575], ["O", "4c", 0.2039, 0.2039, 0.5067]], "relaxed_in": "r²SCAN+U (U = 2.5 eV on Fe)", "starting_structure": "a calculated one from the Alexandria database"}, "ground_state": {"method": "r²SCAN+U", "program": "dft", "energy_above_hull_meV_per_atom": 15, "band_gap_eV": 1.77, "band_gap_with_spin_orbit_eV": 1.66, "magnetic_order": "ferromagnetic"}, "notes_on_the_results": {"notes": ["Both edges belong to the majority spin.", "HSE06 with spin–orbit coupling isn't set up here for magnets. The change that the coupling makes in r²SCAN+U would leave a gap of 2.77 eV, but what it does to this partly filled shell there needn't hold in HSE06."]}, "run_times": {"this_property": ["HSE06 single point with band energies, 2 runs (18 atoms, 75 k-points, bands at 7 k-points, spin-polarised): 6.3 to 9.2 min each on 16 vCPUs (Intel Xeon).", "PBEsol+U single point, 2 runs (18 atoms, 18 k-points, spin-polarised): 27 to 30 s each on 4 vCPUs (Intel Xeon).", "PBEsol+U search for the lowest filling of the orbitals (18 atoms, 18 k-points, spin-polarised, light settings): 38 s on 4 vCPUs (Intel Xeon).", "Together these used 4.3 vCPU-hours."]}}